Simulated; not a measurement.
{"formula": "C11H9CuN2O6P", "space_group": "P-1", "property": "refractive index and optical absorption", "method": {"name": "r²SCAN+rVV10 by independent particles, moved to HSE06's gap, without excitons, local fields, phonons or spin–orbit coupling", "program": "dft", "known_error": "We have no test on magnets, and in our tests on 54 other crystals with direct gaps over 1.2 eV, it missed the refractive index measured below the gap by 3% on average."}, "notes": ["In a magnet one shift for all transitions is crude, and those within an ion's own shell, which colour many such crystals, are missing. Local fields would lower the index and the absorption most for light polarised perpendicular to its chains.", "The onsets share the error of HSE06's gap. In our tests on nine magnetic oxides of copper, HSE06's gap was always wider than the measured one, by 1.4 eV on average.", "Coordinates of k are in the reciprocal axes of the conventional cell.", "The remaining notes are on the crystal's structure and ground state.", "r²SCAN binds monovalent Cu in oxides too weakly against divalent Cu and the metal, by about 0.1 eV for each Cu atom in our test against measurement. So it makes Cu₂O unstable against CuO and Cu, though the real one is stable.", "Without a U, the gap in r²SCAN+rVV10 of a compound with moments on an open d shell can be several times too narrow.", "r²SCAN+rVV10 can choose the wrong magnetic order, or give one to a crystal that really has none."], "caution": "Some of these results are doubtful; see the notes after them.", "structure": {"cell": {"a": 8.157, "b": 8.626, "c": 9.327, "alpha": 102.76, "beta": 104.67, "gamma": 105.66}, "sites": [["N", "2i", 0.061, 0.4647, 0.2823], ["N", "2i", 0.2717, 0.3644, 0.4666], ["H", "2i", 0.002, 0.8981, 0.3667], ["H", "2i", 0.1154, 0.5989, 0.9388], ["H", "2i", 0.159, 0.3158, 0.8942], ["H", "2i", 0.2552, 0.0305, 0.8768], ["H", "2i", 0.3725, 0.1729, 0.4858], ["H", "2i", 0.3668, 0.7296, 0.7457], ["H", "2i", 0.452, 0.932, 0.2147], ["H", "2i", 0.437, 0.6804, 0.234], ["H", "2i", 0.4442, 0.393, 0.1052], ["Cu", "2i", 0.1072, 0.2481, 0.2497], ["C", "2i", 0.0178, 0.7751, 0.3434], ["C", "2i", 0.0477, 0.4991, 0.8284], ["C", "2i", 0.0729, 0.344, 0.802], ["C", "2i", 0.1332, 0.7385, 0.4588], ["C", "2i", 0.1527, 0.5797, 0.4253], ["C", "2i", 0.2362, 0.8794, 0.6098], ["C", "2i", 0.2678, 0.5193, 0.533], ["C", "2i", 0.3742, 0.2955, 0.5484], ["C", "2i", 0.3687, 0.6071, 0.6888], ["C", "2i", 0.48, 0.3785, 0.7037], ["C", "2i", 0.4761, 0.5361, 0.7741], ["P", "2i", 0.2119, 0.9633, 0.0768], ["O", "2i", 0.0345, 0.8311, 0.9676], ["O", "2i", 0.1488, 0.912, 0.6998], ["O", "2i", 0.2074, 0.0703, 0.2273], ["O", "2i", 0.2975, 0.0868, 0.9924], ["O", "2i", 0.3408, 0.8619, 0.1208], ["O", "2i", 0.3974, 0.9556, 0.6298]], "relaxed_in": "r²SCAN+rVV10", "starting_structure": "a measured one from the Crystallography Open Database"}, "values": {"refractive_index_at_long_wavelengths": 1.79, "electronic_permittivity": 3.19, "refractive_index_at_589_nm": 1.83, "refractive_index_at_589_nm_by_polarisation": {"at 39° from a": 1.58, "at 40° from b": 1.9, "at 52° from c": 1.99}, "birefringence_at_long_wavelengths": 0.358, "birefringence_at_589_nm": 0.409, "abbe_number": 22, "onset_of_direct_absorption_at_1_per_μm_eV": 4.13, "onset_above_band_gap_eV": 0.5, "onset_of_direct_absorption_at_10_per_μm_eV": 4.41, "direct_absorption_at_589_nm_per_μm": 0, "efficiency_of_an_ideal_solar_cell_0.5_μm_thick_by_direct_absorption_percent": 0.2}, "ground_state": {"method": "r²SCAN+rVV10", "program": "dft", "energy_above_hull_meV_per_atom": 196, "magnetic_order": "ferromagnetic", "kind_of_order_is_decided_in_this_method": false}, "notes_on_the_results": {"notes": ["Every transition is moved up by 1.51 eV, which makes the least direct gap 3.69 eV, as in HSE06. The band gap in HSE06 is 3.64 eV, and without phonons nothing is absorbed between the two.", "The transition across r²SCAN+rVV10's least direct gap, at the zone-boundary point k = (0.5, 0, −0.5), is forbidden or nearly so: its Kane energy 2|p|²/m is under 0.01 eV. The first transition at that point whose mean Kane energy is 1 eV or more lies 1.20 eV higher.", "Direct absorption that is under 1 per μm, but can still matter in a thick piece, begins at the least direct gap of 3.69 eV.", "Some polarisation reaches 1 per μm at 3.80 eV, but from 3.89 to 4.12 eV none does, and only at 4.17 eV do they all. The first polarisation lies at 45° from c and the last at 24° from c, 42° apart. In between, the strongest absorption falls back to 0.11 per μm, at 4.05 eV.", "Up to 11 eV, the mean ε₂, smoothed by 0.1 eV, has peaks of 3.8 at 5.0 eV, 2.5 at 6.0 eV and 2.3 at 7.1 eV.", "A weaker band lies below the main absorption, and the onset at 1 per μm may be either's.", "The remaining notes are on the crystal's structure and ground state.", "Its volume ends 5% smaller than in the measured structure from which it began. The calculation leaves out thermal and zero-point expansion.", "The magnetic order is undecided, since the lowest states are too close to rank with confidence.", "The gap depends on the order: in r²SCAN+rVV10 and on the same k-points, another state, with opposed spins and no net moment, has a gap that is 0.07 eV wider."]}, "run_times": {"this_property": ["HSE06 single point with band energies (60 atoms, 18 k-points, bands at 6 k-points, spin-polarised): 53 s on 32 vCPUs (AMD EPYC).", "r²SCAN+rVV10 single point with independent-particle optics (60 atoms, 80 k-points, 267 bands, k·p interpolation between the k-points, spin-polarised): 2.9 min on 16 vCPUs (AMD EPYC).", "r²SCAN+rVV10 single point with independent-particle optics (60 atoms, 80 k-points, 1 k-point for the optics, 78 empty bands, spin-polarised): 2.4 min on 16 vCPUs (AMD EPYC).", "Together these used 1.9 vCPU-hours."]}}